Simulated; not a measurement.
{"formula": "BaAu2Al3", "space_group": "C2/m", "property": "plasma frequency and Fermi velocity", "method": {"name": "r²SCAN", "program": "The DFT code and BoltzTraP2 26.3.1", "known_error": "In our tests on 28 metals, its plasma frequencies missed the measured ones by 13% in the median and were mostly too high, most of all in the magnets Fe and FeSn, at 1.7 and 2.6 times the measured."}, "notes": ["BoltzTraP2 interpolated the bands from 3326 irreducible k-points. The sums over the Fermi surface are at 300 K, without spin–orbit coupling. The plasma frequency is Drude's, unscreened. All electrons are taken to have one mean free path λ, which isn't calculated. Correlations that make electrons heavier are left out."], "structure": {"cell": {"a": 17.876, "b": 4.289, "c": 10.769, "beta": 101.79}, "sites": [["Ba", "2a", 0, 0, 0], ["Ba", "4i", 0.1448, 0, 0.7145], ["Au", "4i", 0.2035, 0, 0.1413], ["Au", "4i", 0.3507, 0, 0.5378], ["Au", "4i", 0.5019, 0, 0.2497], ["Al", "2d", 0, 0.5, 0.5], ["Al", "4i", 0.0554, 0, 0.3758], ["Al", "4i", 0.2168, 0, 0.3953], ["Al", "4i", 0.3054, 0, 0.0017], ["Al", "4i", 0.3596, 0, 0.7835]], "relaxed_in": "r²SCAN", "starting_structure": "a calculated one from the Alexandria database"}, "values": {"plasma_frequency_eV": 3.79, "rms_fermi_velocity_1e5_m_per_s": 5.61, "resistivity_times_mean_free_path_1e-16_ohm_m2": 20.9, "lowest_plasma_frequency_eV": 2.59, "highest_plasma_frequency_eV": 5.13, "resistivity_times_mean_free_path_along_best_axis_1e-16_ohm_m2": 12.7, "resistivity_times_mean_free_path_along_worst_axis_1e-16_ohm_m2": 35.6}, "ground_state": {"method": "r²SCAN", "program": "dft", "energy_above_hull_meV_per_atom": 43, "magnetic_order": "none"}, "notes_on_the_results": {"notes": ["The plasma frequency is 5.13 eV along b, 3.18 along [10−1] and 2.59 at 28° from the normal to the ab plane, with a root mean square of 3.79. On their own k-mesh, these sums have 0.39 states per eV and atom at the Fermi level.", "The resistivity times λ is 12.7 × 10⁻¹⁶ Ω m² along b, 26.9 at 2° from [10−1] and 35.6 at 25° from the normal to the ab plane, with a harmonic mean of 20.9."]}, "run_times": {"this_property": ["r²SCAN single point with band energies, 13 runs (18 atoms, 120 k-points): from 20 s (bands at 60 k-points) to 77 s (bands at 831 k-points) on 16 vCPUs, summing to 10 min.", "BoltzTraP2, band interpolation and Boltzmann transport, 4 runs (18 atoms, 10 bands): from 3 s (60 irreducible k-points) to 7 s (1,130 irreducible k-points) on 4 vCPUs (AMD EPYC), summing to 17 s.", "BoltzTraP2, band interpolation and Boltzmann transport (18 atoms, 10 bands, 3,326 irreducible k-points): 31 s on 32 vCPUs (Intel Xeon).", "Together these used 3.0 vCPU-hours."]}}